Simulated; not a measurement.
{"formula": "Zn3Ta2O8", "space_group": "C2/c", "property": "Seebeck coefficient against doping and temperature", "of": {"carriers": "electrons"}, "method": {"name": "Boltzmann equation at a constant relaxation time, on r²SCAN's bands with spin–orbit coupling", "program": "The DFT code and BoltzTraP2 26.3.1", "known_error": "In our only tests with gaps over 1 eV in r²SCAN, on three oxides and TiCoSb, whose gaps reach 2.2 eV, it fell short of all 14 measured coefficients, typically by a third. Our checks add no k-points between the lines that a note describes, so a value can occasionally be off by several times what they show, above all where many bands cross near an edge, as in a supercell."}, "notes": ["Each mass is that of one parabolic band with as many electrons and the same conductivity or Seebeck coefficient.", "The values without an axis are for grains of all orientations side by side. In so low a symmetry the axes are the conductivity's principal ones, which are found anew at each doping and temperature.", "While one sign of carrier conducts, the coefficient depends on how the relaxation time changes with energy, and not on its length. The second set of values has scattering in proportion to the density of states, which in doped crystals missed measurements by more, nearly always falling short, and sometimes had the wrong sign.", "Doping only moves the Fermi level in the static crystal's bands, which is crude at 10²¹ per cm³. Phonon drag and polarons are left out, and whether the crystal can be so doped or so heated isn't calculated.", "The remaining notes are on the crystal's structure and ground state.", "In a wide-gap oxide of Ti, V, Nb, Ta, Mo or W, the gap in r²SCAN is typically 0 to 15% below the measured edge of absorption, by our tests."], "caution": "Some of these results are doubtful; see the notes after them.", "structure": {"cell": {"a": 8.866, "b": 8.41, "c": 9.504, "beta": 116.1}, "sites": [["Zn", "4e", 0, 0.2378, 0.25], ["Zn", "8f", 0.1579, 0.4778, 0.9954], ["Ta", "8f", 0.0813, 0.1424, 0.6272], ["O", "8f", 0.04, 0.1014, 0.1045], ["O", "8f", 0.0548, 0.3639, 0.5905], ["O", "8f", 0.15, 0.1345, 0.8552], ["O", "8f", 0.1968, 0.3767, 0.3547]], "relaxed_in": "r²SCAN", "starting_structure": "a calculated one from the Materials Project"}, "values": {"net_doping_per_cm3": [1e+18, 1e+19, 1e+20, 1e+21], "seebeck_coefficient_microvolt_per_K": {"300 K": [-487, -292, -128, -67], "600 K": [-622, -425, -242, -114], "900 K": [-705, -507, -314, -148]}, "seebeck_coefficient_with_scattering_by_density_of_states_microvolt_per_K": {"300 K": [-424, -230, -56, 19], "600 K": [-524, -327, -137, -1], "900 K": [-598, -400, -206, -41]}, "seebeck_coefficient_by_axis_microvolt_per_K": {"best conducting": {"300 K": [-486, -291, -124, -70], "600 K": [-614, -418, -235, -117], "900 K": [-700, -503, -311, -149]}, "second": {"300 K": [-485, -290, -123, -68], "600 K": [-618, -421, -238, -118], "900 K": [-706, -508, -316, -154]}, "third": {"300 K": [-494, -300, -149, -58], "600 K": [-652, -455, -269, -102], "900 K": [-715, -517, -321, -135]}}, "conductivity_over_relaxation_time_1e18_per_ohm_m_s": {"300 K": [0.029, 0.29, 2.5, 12], "600 K": [0.019, 0.19, 1.7, 11], "900 K": [0.012, 0.12, 1.2, 8.8]}, "conductivity_over_relaxation_time_by_axis_1e18_per_ohm_m_s": {"best conducting": {"300 K": [0.047, 0.47, 4.0, 19], "600 K": [0.029, 0.29, 2.6, 16], "900 K": [0.019, 0.19, 1.8, 13]}, "second": {"300 K": [0.027, 0.27, 2.3, 10], "600 K": [0.017, 0.17, 1.5, 9.3], "900 K": [0.011, 0.11, 1.1, 7.8]}, "third": {"300 K": [0.013, 0.13, 1.1, 8.0], "600 K": [0.01, 0.1, 0.95, 6.5], "900 K": [0.0073, 0.073, 0.7, 5.2]}}, "fermi_level_above_the_conduction_band_bottom_eV": {"300 K": [-0.08, -0.02, 0.06, 0.2], "600 K": [-0.24, -0.12, 0.01, 0.17], "900 K": [-0.44, -0.26, -0.08, 0.13]}, "conductivity_mass_in_electron_masses": {"300 K": [0.96, 0.98, 1.1, 2.3], "600 K": [1.5, 1.5, 1.7, 2.6], "900 K": [2.3, 2.3, 2.4, 3.2]}, "seebeck_mass_in_electron_masses": {"300 K": [0.95, 0.96, 1.1, 2.3], "600 K": [1.4, 1.4, 1.5, 2.1], "900 K": [1.7, 1.7, 1.8, 2.0]}, "highest_power_factor_over_relaxation_time_1e10_W_per_m_K2_s": {"300 K": 5.6, "600 K": 14, "900 K": 19}, "doping_at_that_power_factor_per_cm3": {"300 K": 1e+21, "600 K": 7e+20, "900 K": 8e+20}, "seebeck_coefficient_at_that_power_factor_microvolt_per_K": {"300 K": -67, "600 K": -129, "900 K": -166}, "with_a_coefficient_of_at_least_100_microvolt_per_K": {"highest_power_factor_over_relaxation_time_1e10_W_per_m_K2_s": {"300 K": 4.1}, "doping_at_that_power_factor_per_cm3": {"300 K": 2e+20}, "seebeck_coefficient_at_that_power_factor_microvolt_per_K": {"300 K": -100}}, "gap_of_these_bands_eV": 4.25}, "ground_state": {"method": "r²SCAN", "program": "dft", "energy_above_hull_meV_per_atom": 0, "magnetic_order": "none"}, "notes_on_the_results": {"notes": ["The bands have a gap of 4.25 eV, against a gap of 4.26 eV without spin–orbit coupling.", "Within 0.3 eV of their bottom, the conduction bands have minima at Γ (one valley) and at Γ (one valley, 0.14 eV higher).", "The sums count the calculated bands' states within 1.2 eV of the band edges, with BoltzTraP2's limit on the Fermi function's argument (fd._FD_XMAX) set to 60. For the second set, our script finds the mean squared velocity at each energy in bins of 0.005 meV, on up to eight randomly shifted k-meshes.", "BoltzTraP2 interpolated the bands from 472 k-points that symmetry leaves distinct, and misses further points near the edges by about 2 meV. The crystal's lattice planes lie up to 8.5 Å apart, so each k-point near a band edge was put on a line of 16 across the zone, at right angles to those planes. As a check, the sums were repeated with lines of half as many, and with a Fourier series that is smoother from one line to the next, each time with other random shifts. That changes the given tables of Seebeck coefficients and conductivities by 3% or less, with a coefficient's size taken as at least 86 μV/K and at most 500.", "The highest power factor is sought among the dopings of 10¹⁷ to 10²¹ per cm³ that give the coefficient the carriers' own sign, and leave the Fermi level within 0.5 eV of the gap. At 300 K it is still rising at one of those limits. At 300 K its coefficient is under 100 μV/K in size, so the carriers' own conduction of heat would leave a poor thermoelectric."]}, "run_times": {"this_property": ["r²SCAN+SOC single point with band energies, 5 runs (26 atoms, 32 k-points): from 45 s (bands at 47 k-points) to 3.4 min (bands at 120 k-points) on 16 vCPUs, summing to 8.6 min.", "BoltzTraP2, band interpolation and Boltzmann transport, 3 runs (26 atoms, 26 bands): from 35 s (240 irreducible k-points) to 41 s (472 irreducible k-points) on 4 vCPUs (AMD EPYC), summing to 1.9 min.", "BoltzTraP2, band interpolation and search for valleys (26 atoms, 26 bands, 119 irreducible k-points): 3 s on 4 vCPUs (AMD EPYC).", "Together these used 2.4 vCPU-hours."]}}